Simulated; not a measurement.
{"formula": "MgFeV(P2O7)2", "space_group": "P1", "property": "relaxed structure and formation energy", "method": {"name": "r²SCAN+U (U = 2.5 eV on Fe and 1 eV on V)", "program": "dft", "known_error": "On oxides and halides with a U in our tests, it missed measured formation enthalpies by 0.03 eV per atom and volumes by 1% on average. Its competing phases and elements may have used any of our builds. Put on one zero, their energies agreed within 0.13 meV per atom in nine of ten, but about one magnetic run in fifty ended in another state."}, "notes": ["The hull is built from a list of measured and predicted phases of these elements, in the same method. Most of those were relaxed by a learned potential and then loosely by DFT, which in a few left the potential's cell as it was.", "The energies of the metals with a U, and of O₂, F₂ and Cl₂, each have a shift that is fitted to measured formation enthalpies.", "A label such as P1 counts that element's sites, in the structure's order.", "The formation energy is relative to hcp Mg, Fe's fitted energy, V's fitted energy, black P (measured enthalpies usually start from red P or else from white P, which lies higher) and O₂'s fitted energy.", "In our tests on oxides, the gap in r²SCAN with a U missed measured ones by 0.5 eV on average, and was about as often too wide as too narrow.", "r²SCAN+U can choose the wrong magnetic order, or give one to a crystal that really has none."], "caution": "Some of these results are doubtful; see the notes after them.", "values": {"formation_energy_eV_per_atom": -2.49, "energy_above_hull_meV_per_atom": 27, "band_gap_eV": 1.13, "gap_is_direct": true, "least_direct_gap_eV": 1.13, "density_g_per_cm3": 3.06, "volume_Å3_per_atom": 12.37, "magnetic_order": "ferrimagnetic", "kind_of_order_is_decided_in_this_method": true, "net_moment_μB_per_formula_unit": 3.0, "dimensions_of_bonding": 3, "is_polar": true, "nearest_neighbours_Å": {"P–O": 1.49, "Fe–O": 1.89, "V–O": 1.94, "Mg–O": 1.97}, "neighbours": {"Mg": "5 O at 1.97 to 2.25 Å", "Fe": "6 O at 1.89 to 2.18 Å [FeO₆ octahedron, uneven bonds, angles 74 to 102°]", "V": "6 O at 1.94 to 2.14 Å [VO₆ octahedron, uneven bonds, angles 78 to 102°]", "P1, P2, P3 and P4": "4 O at 1.49 to 1.63 Å", "O1 and O6": "1 P at 1.54 to 1.55 Å, 1 Mg at 1.97 to 2.08 Å and 1 Fe at 2.12 to 2.18 Å", "O2, O5 and O9": "1 P at 1.50 to 1.51 Å and 1 Fe at 1.89 to 1.98 Å (P–O–Fe 146 to 149°)", "O3, O4, O8 and O13": "1 P at 1.49 to 1.51 Å and 1 V at 1.94 to 1.98 Å (P–O–V 130 to 137°)", "O7 and O10": "2 P at 1.58 to 1.63 Å (129 to 131° apart)", "O11": "1 P at 1.55 Å, 1 Fe at 2.11 Å and 1 Mg at 2.25 Å", "O12 and O14": "1 P at 1.52 to 1.54 Å, 1 Mg at 2.01 to 2.10 Å and 1 V at 2.12 to 2.14 Å"}, "shortest_distances_of_other_pairs_Å": {"Mg–V": 3.15, "Mg–Fe": 3.26}, "lowest_mixture_of_other_formulas": [{"formula": "MgP2O6", "space_group": "C2/c", "share_of_atoms": 0.429, "formation_energy_eV_per_atom": -2.693}, {"formula": "VPO4", "space_group": "Cmcm", "share_of_atoms": 0.286, "formation_energy_eV_per_atom": -2.574, "structure_is_from": "the Materials Project"}, {"formula": "FePO4", "space_group": "P-1", "share_of_atoms": 0.286, "formation_energy_eV_per_atom": -2.197, "structure_is_from": "the Materials Project"}], "energy_above_that_mixture_meV_per_atom": 27}, "structure": {"cell": {"a": 4.85, "b": 6.879, "c": 8.244, "alpha": 89.57, "beta": 90.91, "gamma": 70.82}, "sites": [["Mg", "1a", -0.0489, 0.1697, 0.0468], ["Fe", "1a", 0.3703, 0.726, 0.188], ["V", "1a", 0.9265, 0.195, 0.665], ["P", "1a", 0.3406, 0.3769, 0.4537], ["P", "1a", 0.5296, 0.957, 0.8572], ["P", "1a", 0.7552, 0.9809, 0.3599], ["P", "1a", 0.9248, 0.5563, 0.9558], ["O", "1a", -0.0203, 0.9727, 0.2264], ["O", "1a", 0.1637, 0.636, 1.0095], ["O", "1a", 0.0674, 0.3252, 0.4895], ["O", "1a", 0.3243, 0.0081, 0.7143], ["O", "1a", 0.2655, 0.573, 0.3536], ["O", "1a", 0.3776, 0.9722, 0.0211], ["O", "1a", 0.5231, 0.2064, 0.3255], ["O", "1a", 0.5291, 0.3707, 0.603], ["O", "1a", 0.6037, 0.8248, 0.3328], ["O", "1a", 0.7129, 0.7198, 0.8347], ["O", "1a", 0.7482, 0.5075, 0.0959], ["O", "1a", 0.7466, 0.0777, 0.8639], ["O", "1a", 0.8779, 0.9727, 0.5284], ["O", "1a", 1.0294, 0.3555, 0.8627]], "relaxed_in": "r²SCAN+U (U = 2.5 eV on Fe and 1 eV on V)", "before_relaxation": {"source": "a calculated one from the Materials Project", "space_group": "P1", "cell": {"a": 5.109, "b": 6.903, "c": 8.491, "alpha": 89.8, "beta": 88.05, "gamma": 74.59}, "sites": [["Mg", "1a", 0, 0, 0], ["Fe", "1a", 0.3873, 0.7298, 0.208], ["V", "1a", 0.9177, 0.206, 0.6673], ["P", "1a", 0.3892, 0.3624, 0.4525], ["P", "1a", 0.5018, 0.9453, 0.8604], ["P", "1a", 0.7707, 0.9808, 0.3652], ["P", "1a", 0.8571, 0.5743, 0.9452], ["O", "1a", 0.0002, 0.9553, 0.2356], ["O", "1a", 0.0588, 0.6908, 0.9927], ["O", "1a", 0.1457, 0.2875, 0.506], ["O", "1a", 0.2487, 0.002, 0.7653], ["O", "1a", 0.2869, 0.5485, 0.3506], ["O", "1a", 0.4059, 0.9494, 0.0372], ["O", "1a", 0.5704, 0.1981, 0.3268], ["O", "1a", 0.573, 0.3866, 0.5847], ["O", "1a", 0.6073, 0.8269, 0.3493], ["O", "1a", 0.6626, 0.72, 0.8168], ["O", "1a", 0.6684, 0.5432, 0.0828], ["O", "1a", 0.7009, 0.0785, 0.846], ["O", "1a", 0.8743, 0.9816, 0.53], ["O", "1a", 0.9748, 0.3764, 0.8582]]}}, "notes_on_the_results": {"notes": ["DFT reaches this structure both by itself and after a learned potential has taken the relaxation's first steps. No distortion of lower symmetry was looked for, except any that an order of spins or orbitals brings, so the crystal may be unstable against one.", "The crystal's relaxation moved far from the starting structure.", "Through its 5 O, Mg shares edges with 1 Fe, 1 V and 1 P, and corners with 1 Fe and 3 P. Through its 6 O, Fe shares an edge with 1 Mg, and corners with 1 Mg and 6 P. Through its 6 O, V shares an edge with 1 Mg, and corners with 6 P. Through its 4 O, each P shares an edge with 0 to 1 Mg, and corners with 0 to 2 Mg, 1 to 2 Fe, 1 to 2 V and 1 P (P–O–P 129 to 131°).", "The FePO₄ in the mixture lies 17 meV per atom below a measured form, which is in space group P3_121 (COD 1518115).", "No other structure of this formula was found to lie lower.", "Occupations of the d shells' natural orbitals, out of 1 for each spin, with U = 2.5 eV on Fe and 1 eV on V: Fe, majority 1.00, 0.99 × 4 and minority 0.22, 0.20, 0.11, 0.10, 0.06; V, majority 0.99 × 2, 0.24, 0.20, 0.13 and minority 0.20, 0.18, 0.09, 0.07, 0.06.", "The electrons with a U may settle in several states, and this is the lowest that a search found in this cell.", "The band gap is direct, at the zone-boundary point k = (0.5, 0.5, −0.5). Both edges of the gap belong to the minority spin. Here k is in the reciprocal axes of the conventional cell."]}, "run_times": {"relaxation_and_ground_state": ["The learned potential PET-OMat, first guess at the structure, which DFT may not use (21 atoms): 19 s on 4 vCPUs (AMD EPYC).", "r²SCAN+U single point, 32 runs: from 13 s (21 atoms, 48 k-points, spin-polarised, light settings) to 86 s (42 atoms, 48 k-points, spin-polarised, light settings) on 16 vCPUs, summing to 17 min.", "r²SCAN+U single point, 3 runs (21 atoms, light settings): from 22 s to 26 s (both of those: 24 k-points, spin-polarised) on 4 vCPUs (AMD EPYC), summing to 71 s.", "r²SCAN+U search for the lowest filling of the orbitals, 3 runs (21 atoms, 12 k-points, spin-polarised, light settings): 27 to 99 s each on 4 vCPUs (AMD EPYC), summing to 3.7 min.", "r²SCAN+U relaxation, 5 runs (21 atoms): from 15 s (24 k-points, spin-polarised, 2 steps) to 44 s (24 k-points, spin-polarised, 14 steps) on 16 vCPUs (AMD EPYC), summing to 2.5 min.", "r²SCAN+U single point with band energies, 2 runs (21 atoms, 160 k-points, spin-polarised): 51 s (bands at 38 k-points) and 66 s (bands at 142 k-points) on 16 vCPUs (AMD EPYC).", "Together these used 6.1 vCPU-hours."]}}